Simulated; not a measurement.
{"formula": "Cd3TeS2", "space_group": "Fdd2", "property": "point defect", "of": {"defect": "S vacancy", "site": ["S", "8a", 0, 0, 0.1355]}, "method": {"name": "HSE06 supercell at one k-point, with the atoms held where r²SCAN+rVV10 left them after a search in PBEsol, and corrected for its size", "program": "VASP 6.6.1, with our DFT code for the band gap and the permittivities, and pydefect 0.10.1 for the correction", "known_error": "Seven anion vacancies' levels were 0.5 eV from measured ones on average."}, "notes": ["Charges from +2 to 0 were calculated, in a supercell of 72 atoms whose images lie 12.1 Å apart. There, at one mean-value k-point, away from Γ, VASP relaxed nine defect structures with PBEsol, and then, with r²SCAN+rVV10, the best at each charge that the defect held. A relaxation stops, often at its first step in the second functional, once it is predicted to gain under 4 meV more in the first or 8 meV in the second, and that gain is counted. One that runs out of steps may have up to 50 meV left. The size correction (after Kumagai and Oba) uses a static permittivity of 9.8 to 9.9 by axis. Of three sites it is on the one that is lowest at a charge of +2, by 0.05 and 0.10 eV in PBEsol. Its other charges were started only there, and on another site its levels may differ.", "The remaining notes are on the crystal's structure and ground state.", "Without spin–orbit coupling, a narrow gap in r²SCAN+rVV10 of a compound of Sb, Te, Hg or Tl can be too wide as well as too narrow."], "caution": "Some of these results are doubtful; see the notes after them.", "values": {"host_band_gap_eV": 1.67, "stable_charges": [2, 0], "further_charges_may_be_stable": true, "transition_levels": [{"charges": "+2/0", "above_valence_band_eV": 1.07, "below_conduction_band_eV": 0.6}]}, "structure": {"cell": {"a": 8.579, "b": 25.74, "c": 12.114}, "sites": [["Cd", "16b", 0.0005, 0.2406, 0], ["Cd", "16b", 0.0184, 0.4186, 0.5164], ["Cd", "16b", 0.0182, 0.0783, 0.511], ["Te", "16b", 0.0017, 0.3295, 0.1331], ["S", "8a", 0, 0, 0.1355], ["S", "8a", 0, 0, 0.6361], ["S", "16b", 0.0006, 0.164, 0.1334]], "relaxed_in": "r²SCAN+rVV10", "starting_structure": "a calculated one from the Alexandria database"}, "ground_state": {"method": "r²SCAN+rVV10", "program": "our DFT code", "energy_above_hull_meV_per_atom": 23, "magnetic_order": "none"}, "notes_on_the_results": {"notes": ["VASP then ran HSE06 on two of the defect's structures and on the perfect cell, with the atoms held. Those are the states that were stable in r²SCAN or might become so, and the hybrid hasn't tested any other charge. The valence-band top is the perfect cell's highest level, moved by r²SCAN's step from its k-point to the true top, and the gap of 1.7 eV is HSE06's by our DFT code. These values leave out spin–orbit coupling, which narrows the ground state's gap by 0.10 eV.", "As the Fermi level rises through the gap, the defect's charge goes from +2 to 0. (+2/0) lies 1.07 eV above the valence-band top and 0.60 eV below the conduction-band bottom. It takes more than one electron at once (negative U), and there the charge +1 lies 0.53 eV higher by a hydrogen-like estimate. No negative state was found to be stable in the gap.", "Counting from the valence-band top, the study from r²SCAN+rVV10's energies, in the same gap, has (+2/0) at 0.82 eV.", "At a charge of +2, its 4 nearest Cd (at first 2.56 Å away) move about 0.75 Å outwards. At a charge of 0, its 4 nearest Cd (at first 2.56 Å away) move by up to 0.7 Å outwards and 0.6 Å inwards.", "No run was made at a negative charge, since the search stops where PBEsol shows no level of the defect's own for more electrons, so such a state isn't ruled out."]}, "run_times": {"this_property": ["Our DFT code, r²SCAN single point (24 atoms, 15 k-points): 34 s on 4 vCPUs (AMD EPYC).", "Our DFT code, r²SCAN single point (24 atoms, 75 k-points): 25 s on 16 vCPUs (AMD EPYC).", "Our DFT code, r²SCAN single point with band energies (24 atoms, 15 k-points, bands at 33 k-points): 31 s on 16 vCPUs (AMD EPYC).", "Our DFT code, r²SCAN single point with band energies (24 atoms, 15 k-points, bands at 4 k-points): 37 s on 4 vCPUs (AMD EPYC).", "Our DFT code, HSE06 single point (24 atoms, 32 k-points): 5.4 min on 32 vCPUs (AMD EPYC).", "Our DFT code, r²SCAN single point with band energies (24 atoms, 32 k-points, bands at 4 k-points): 42 s on 4 vCPUs (AMD EPYC).", "Our DFT code, r²SCAN DFPT Γ-point phonons, permittivity and Born charges with their ground state (24 atoms, 48 k-points, further k-points of its own for the field's response): 7.0 min on 16 vCPUs (AMD EPYC).", "pydefect, finite-size charge corrections, 9 runs: 2 to 6 s each on 4 vCPUs, summing to 23 s.", "Its runs, timed or not, include those on the perfect crystal, and the semilocal search for the defect's structures."]}}